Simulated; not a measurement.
{"formula": "HfTiO4", "space_group": "P2/c", "property": "point defect", "of": {"defect": "Al on Ti's site"}, "method": {"name": "DD-RSH-CAM supercell at one k-point, with the atoms held where r²SCAN left them after a search in PBEsol, and corrected for its size", "program": "VASP 6.6.1, with our DFT code for the band gap and the permittivities, and pydefect 0.10.1 for the correction", "known_error": "Four deep acceptors' levels were 0.4 to 1.2 eV deeper than measured."}, "notes": ["Charges from +1 to −1 were calculated, in a supercell of 96 atoms whose images lie 10.3 Å apart. There, at one mean-value k-point, away from Γ, VASP relaxed eleven defect structures with PBEsol, and then, with r²SCAN, the best at each charge that the defect held. A relaxation stops, often at its first step in the second functional, once it is predicted to gain under 4 meV more in the first or 8 meV in the second, and that gain is counted. One that runs out of steps may have up to 50 meV left. The size correction (after Kumagai and Oba) uses a static permittivity of 19 to 44 by axis.", "VASP then ran DD-RSH-CAM on three of the defect's structures and on the perfect cell, with the atoms held. Those are the states that were stable in r²SCAN or might become so, and the hybrid hasn't tested any other charge. The valence-band top is the perfect cell's highest level, moved by r²SCAN's step from its k-point to the true top, and the gap of 5.8 eV is DD-RSH-CAM's by our DFT code. These values leave out spin–orbit coupling, which hardly changes the ground state's gap. DD-RSH-CAM's share of exact exchange falls from 100% at short range to 18% at long range, which is the inverse of the crystal's electronic permittivity, and is half way between at 0.3 Å. Where a band edge is made of d levels whose shell isn't full, DD-RSH-CAM's gap can be far too wide: by 1 to 3 eV in the monoxides from MnO to NiO (Liu et al., 2020, J. Phys.: Condens. Matter 32, 015502). In our tests it is 0.7 eV too wide in TiO₂, whose shell is empty, and in LiCoO₂, whose cobalt has no moment, it is 6.5 eV where HSE06 gives 4.2.", "This Al has no valence electron left to give once the defect's charge is −1, so at +1 the further holes are on the host's atoms. Only the nearest neighbours are listed, so longer bonds may be left out.", "The remaining notes are on the crystal's structure and ground state.", "In a wide-gap oxide of Ti, V, Nb, Ta, Mo or W, the gap in r²SCAN is typically 0 to 15% below the measured edge of absorption, by our tests."], "caution": "Some of these results are doubtful; see the notes after them.", "values": {"host_band_gap_eV": 5.79, "stable_charges": [1, 0, -1], "transition_levels": [{"charges": "+1/0", "above_valence_band_eV": 1.35, "below_conduction_band_eV": 4.44}, {"charges": "0/-1", "above_valence_band_eV": 1.71, "below_conduction_band_eV": 4.08}]}, "structure": {"cell": {"a": 4.884, "b": 5.163, "c": 5.021, "beta": 97}, "sites": [["Hf", "2e", 0, 0.2369, 0.25], ["Ti", "2f", 0.5, 0.6971, 0.25], ["O", "4g", 0.2377, 0.0764, 0.5902], ["O", "4g", 0.2544, 0.4355, 0.9944]], "relaxed_in": "r²SCAN", "starting_structure": "a calculated one from the Alexandria database"}, "ground_state": {"method": "r²SCAN", "program": "our DFT code", "energy_above_hull_meV_per_atom": 17, "magnetic_order": "none"}, "notes_on_the_results": {"notes": ["As the Fermi level rises through the gap, the defect's charge goes from +1 to 0, then −1. (+1/0) lies 1.35 eV above the valence-band top and 4.44 eV below the conduction-band bottom. (0/−1) lies 1.71 eV above the valence-band top and 4.08 eV below the conduction-band bottom.", "Counting from the valence-band top, the study from r²SCAN's energies, in HSE06's gap of 4.8 eV, has (+1/0) at 0.75 eV; (0/−1) at 0.97 eV. That puts (+1/0) 4.08 eV and (0/−1) 3.85 eV below HSE06's conduction-band bottom.", "At a charge of −1, it has 6 O at 1.84 to 2.08 Å, where Ti had 6 O at 1.84 to 2.13 Å. At a charge of 0, with one unpaired electron and 74% of the atoms' spin on one O, it has 6 O at 1.83 to 2.07 Å, where Ti had 6 O at 1.84 to 2.13 Å. At a charge of +1, it has 6 O at 1.78 to 2.19 Å, where Ti had 6 O at 1.84 to 2.13 Å, and lies 0.3 Å off the site, and one O atom has moved 0.7 Å off its site, and two O have formed a bond of 1.54 Å.", "At a charge of +1, DD-RSH-CAM leaves a force of 1.2 eV/Å, net of any in the perfect cell, on an atom, so that state might gain up to some tenths of an eV by relaxing."]}, "run_times": {"this_property": ["Our DFT code, r²SCAN DFPT permittivity and Born charges with their ground state (12 atoms, 90 k-points, further k-points of its own for the field's response): 8 s on 16 vCPUs (AMD EPYC).", "Our DFT code, RPA@r²SCAN dielectric matrix at one q-point with its ground state (12 atoms, 4 k-points, 1,128 empty bands, 150 eV screening cutoff): 16 s on 16 vCPUs (AMD EPYC).", "Our DFT code, DD-RSH-CAM single point (12 atoms, 40 k-points): 31 s on 16 vCPUs (AMD EPYC).", "Our DFT code, DD-RSH-CAM's screened stand-in single point with band energies (12 atoms, 40 k-points, bands at 5 k-points): 73 s on 16 vCPUs (AMD EPYC).", "Our DFT code, r²SCAN single point (12 atoms, 90 k-points): 10 s on 4 vCPUs (AMD EPYC).", "Our DFT code, HSE06 single point with band energies (12 atoms, 40 k-points, bands at 5 k-points): 46 s on 16 vCPUs (AMD EPYC).", "Our DFT code, r²SCAN single point with band energies (12 atoms, 160 k-points, bands at 4 k-points): 12 s on 4 vCPUs (AMD EPYC).", "Our DFT code, r²SCAN DFPT Γ-point phonons, permittivity and Born charges with their ground state (12 atoms, 90 k-points, further k-points of its own for the field's response): 23 s on 16 vCPUs (AMD EPYC).", "pydefect, finite-size charge corrections, 12 runs: 2 to 3 s each on 4 vCPUs, summing to 30 s.", "Its runs, timed or not, include those on the perfect crystal, and the semilocal search for the defect's structures."]}}